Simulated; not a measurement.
{"formula": "C4H6N8S2", "space_group": "P2_1/c", "property": "point defect", "of": {"defect": "C vacancy", "site": ["C", "4e", 0.3964, 0.066, 0.1387]}, "method": {"name": "r²SCAN+rVV10 supercell at one k-point, searched from several starting structures in PBEsol, corrected for its size, and set against HSE06's band edges", "program": "VASP 6.6.1, with our DFT code for the band edges and the permittivity, and pydefect 0.10.1 for the correction"}, "notes": ["The remaining notes are on the crystal's structure and ground state.", "In a crystal of molecules, the gap in r²SCAN+rVV10 was typically 35 to 45% narrower than by G₀W₀ in our tests."], "caution": "Some of these results are doubtful; see the notes after them.", "values": {"host_band_gap_eV": 4.56, "stable_charges": [0, -1, -2], "transition_levels": [{"charges": "0/-1", "above_valence_band_eV": 3.57, "below_conduction_band_eV": 0.99}, {"charges": "-1/-2", "above_valence_band_eV": 4.0, "below_conduction_band_eV": 0.56}], "formation_energy_with_fermi_level_at_valence_band_top_eV": {"+1": 1.63, "0": 0.67, "-1": 4.24, "-2": 8.24}, "formation_energy_with_fermi_level_in_mid_gap_eV": 0.67, "growth_for_these_energies": {"chemical_potentials_from_elements_at_0_K_eV": {"C": 0.0}, "in_equilibrium_with": ["the phases into which the crystal would decompose, in its place", "elemental C", "solid C₃H₆N₆"]}, "unpaired_electrons": {"0": 0, "-1": 1, "-2": 0}, "capture_of_a_carrier": {"charge_before": -1, "captures": "hole", "zero_phonon_line_eV": 3.57, "relaxation_energy_eV": 1.35, "mean_phonon_energy_meV": 35, "huang_rhys_factor": 39.0, "classical_barrier_to_nonradiative_capture_eV": 0.91, "emission_peak_if_radiative_eV": 2.22, "emission_width_at_300_K_eV": 0.67}}, "structure": {"cell": {"a": 6.236, "b": 8.211, "c": 17.214, "beta": 99.94}, "sites": [["C", "4e", 0.07, 0.1833, 0.3277], ["C", "4e", 0.1444, 0.2085, 0.0291], ["C", "4e", 0.3225, 0.6194, 0.1656], ["C", "4e", 0.3964, 0.066, 0.1387], ["H", "4e", 0.2846, 0.6222, 0.1014], ["H", "4e", 0.3669, 0.0138, 0.1939], ["H", "4e", 0.3371, 0.4939, 0.1867], ["H", "4e", 0.4703, 0.5238, 0.6048], ["H", "4e", 0.4708, 0.6869, 0.1872], ["H", "4e", 0.4957, 0.671, 0.3499], ["N", "4e", 0.0027, 0.5654, 0.3876], ["N", "4e", 0.0097, 0.1541, 0.7306], ["N", "4e", 0.0691, 0.7152, 0.494], ["N", "4e", 0.146, 0.699, 0.1955], ["N", "4e", 0.1536, 0.6257, 0.4405], ["N", "4e", 0.1696, 0.225, 0.7815], ["N", "4e", 0.1806, 0.6995, 0.7569], ["N", "4e", 0.188, 0.117, 0.0947], ["S", "4e", 0.1821, 0.0514, 0.4037], ["S", "4e", 0.3509, 0.2102, 0.4842]], "relaxed_in": "r²SCAN+rVV10", "starting_structure": "a measured one from the Crystallography Open Database"}, "ground_state": {"method": "r²SCAN+rVV10", "program": "our DFT code", "energy_above_hull_meV_per_atom": 337, "magnetic_order": "none"}, "notes_on_the_results": {"notes": ["Charges from +2 to −2 were calculated, in a supercell of 160 atoms whose images lie 10.3 Å apart. There, at one mean-value k-point, away from Γ, VASP relaxed 17 defect structures with PBEsol, and then, with r²SCAN+rVV10, the best at each charge that the defect held. A relaxation stops, often at its first step in the second functional, once it is predicted to gain under 4 meV more in the first or 8 meV in the second, and that gain is counted. One that runs out of steps may have up to 50 meV left. The size correction (after Kumagai and Oba) uses a static permittivity of 3.2 to 4.1 by axis. Of two sites it is on the one that is lowest at a charge of 0, by 0.66 eV in PBEsol. Its other charges were started only there, and on another site its levels may differ. Of the four sites that C has, only three were calculated.", "Aligned by the mean electrostatic potential, HSE06's valence-band top lies 0.47 eV below r²SCAN+rVV10's, and its conduction-band bottom 0.47 eV above r²SCAN+rVV10's, whose gap is 3.62 eV with the supercell's settings. Unless it is said below, a deep level stays put while those edges move, so its depth changes by that edge's shift.", "At a charge of 0, one H atom nearby moves 1.4 Å, and then has 1 H at 0.75 Å, while 2 other H atoms move 1.0 to 1.4 Å, and 4 atoms have between them formed 1 H–H bond of 0.75 Å and 1 H–N bond of 1.02 Å. At a charge of −1, with one unpaired electron and 75% of the atoms' spin on two S, one H atom nearby moves 1.8 Å, into the empty site, and then has 1 N at 1.01 Å, while 2 other H atoms move 1.0 to 1.4 Å, and 4 atoms have between them formed 1 H–H bond of 0.75 Å and 1 H–N bond of 1.01 Å. At a charge of −2, one H atom nearby moves 1.8 Å, into the empty site, and then has 1 H at 0.76 Å, while 2 other H atoms move 1.2 to 1.3 Å, and 4 atoms have between them formed 1 H–H bond of 0.76 Å and 1 H–S bond of 1.34 Å.", "By these energies the crystal can't form from H₂ and N₂ at 1000 K and 1 bar (−0.71 eV for H and −1.03 eV for N), so, of the growths that its competing phases allow, the one that needs the least of those gases is taken, whether or not it is the best. These energies put the crystal 329 meV per atom above its competing phases of other formulas, so it is taken as level with them, which narrows the chemical potentials' range or fixes them.", "At a charge of −1 the defect can capture a hole from the valence-band top, which frees 3.57 eV. The atoms then move, by 6.5 amu^½ Å in mass-weighted distance, and give 1.35 eV to phonons, so the emission peaks at 2.22 eV. Of that relaxation, 0.07 eV is the correction for the cell's size, mostly for the ions' polarisation beyond it. The motion and its forces are only those within the cell. By the forces that set off that motion, the phonons' mean energy is 35 meV, and so the Huang–Rhys factor is 39. That makes the band 0.51 eV wide at half its height in the cold, and 0.67 eV at 300 K. The two states' parabolas cross 0.91 eV up, which is the classical barrier to capture without light. Any error in HSE06's gap passes into these energies. Stiff modes rule the phonons' mean energy, so the Huang–Rhys factor is a lower bound. The hole is taken from its band's edge, though by this method it first traps itself in this crystal, by 0.33 eV, which would lower the zero-phonon line by as much. In our tests in GaN, this method's emission peaks were 0.15 to 0.9 eV too low.", "It didn't settle on every site, so a lower one may have been missed.", "These numbers aren't settled, and are only for information. With the Fermi level at the valence-band top, the formation energy came out at 2.90 eV at a charge of +2.", "With the Fermi level less than 0.44 eV below the conduction-band bottom its energy is below zero, so it would form until it had pushed the Fermi level back. No growth is in equilibrium with so unstable a crystal. Its own atoms' chemical potentials are on average 0.33 eV higher than those that are used, and one element's may be many times that, which would shift the formation energies, but not the levels.", "By this method, the last electron at a charge of −1 and −2 is bound hardly more deeply, if at all, than one that traps itself in the perfect crystal, which gains 1.28 eV with its self-interaction avoided. So it may belong or pass to the host, and those charges may not be stable. Only the nearest neighbours are listed, so longer bonds may be left out. HSE06 often makes so wide a gap too narrow, by a few tenths of an eV or, in the widest, by over 2 eV, so levels may lie further from one edge or both than is given, and one just inside the true gap may be missed. The edges' error also passes into the formation energies of charged states, and of those with a shallow or localised carrier.", "The remaining notes are on the crystal's structure and ground state.", "Its volume ends 7% smaller and its cell's c ends 7% shorter than in the measured structure from which it began. The calculation leaves out thermal and zero-point expansion."], "on_the_method": {"known_error": "This sort of defect wasn't checked systematically, but donors' levels deeper than 0.1 eV were 0.4 eV from measured ones on average, and anion vacancies' 0.6 eV; formation energies were 0.5 eV off for Schottky and Frenkel pairs, nearly all in halides, and a like calculation of neutral oxygen vacancies was 0.8 eV off."}}, "run_times": {"this_property": ["Our DFT code, r²SCAN single point, 2 runs (80 atoms): 14 s (12 k-points) and 18 s (48 k-points) on 16 vCPUs (Intel Xeon).", "Our DFT code, r²SCAN single point with band energies, 3 runs (80 atoms): from 14 s (12 k-points, bands at 13 k-points) to 39 s (12 k-points, bands at 57 k-points) on 16 vCPUs (Intel Xeon), summing to 77 s.", "Our DFT code, HSE06 single point with band energies (80 atoms, 9 k-points, bands at 1 k-point): 3.0 min on 32 vCPUs (Intel Xeon).", "Our DFT code, r²SCAN DFPT Γ-point phonons, permittivity and Born charges with their ground state (80 atoms, 12 k-points, further k-points of its own for the field's response): 11 min on 16 vCPUs (Intel Xeon).", "pydefect, finite-size charge corrections, 21 runs: 2 to 4 s each on 4 vCPUs (AMD EPYC), summing to 61 s.", "Its runs, timed or not, include those on the perfect crystal, and any on an element, but not those behind its hull of competing phases."]}}